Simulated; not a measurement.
{"formula": "MnCrO4", "space_group": "C2/m", "property": "refractive index and optical absorption", "method": {"name": "r²SCAN+U by independent particles, moved to HSE06's gap, without excitons, local fields, phonons or spin–orbit coupling", "program": "dft", "known_error": "We have no test on magnets, and in our tests on 54 other crystals with direct gaps over 1.2 eV, it missed the refractive index measured below the gap by 3% on average."}, "notes": ["In a magnet one shift for all transitions is crude, and those within an ion's own shell, which colour many such crystals, are missing.", "The onsets share the error of HSE06's gap. In our tests on 44 magnetic insulators of 3d metals, HSE06 missed the measured gap, mostly an edge of absorption, by 0.7 eV on average, and was usually too wide.", "The remaining notes are on the crystal's structure and ground state.", "In our tests on oxides of divalent Mn or Ni, the gap in r²SCAN with a U was mostly too narrow, by up to 1.8 eV.", "r²SCAN+U can choose the wrong magnetic order, or give one to a crystal that really has none."], "caution": "The crystal's structure or ground state is in some doubt; see the notes after the results.", "structure": {"cell": {"a": 10.07, "b": 9.298, "c": 6.844, "beta": 103.63}, "sites": [["Mn", "4g", 0, 0.1857, 0], ["Mn", "4i", 0.2084, 0, 0.3697], ["Cr", "4h", 0, 0.255, 0.5], ["Cr", "4i", 0.274, 0, 0.911], ["O", "4i", 0.1439, 0, 0.0372], ["O", "4i", 0.2106, 0, 0.6698], ["O", "8j", 0.0447, 0.1561, 0.3193], ["O", "8j", 0.1313, 0.352, 0.6039], ["O", "8j", 0.1381, 0.3545, 0.0249]], "relaxed_in": "r²SCAN+U (U = 1.7 eV on Mn and 1 eV on Cr)", "starting_structure": "a calculated one from the Materials Project"}, "values": {"refractive_index_at_long_wavelengths": 2.37, "electronic_permittivity": 5.6, "refractive_index_at_589_nm": 2.68, "refractive_index_at_589_nm_by_polarisation": {"at 42° from a": 2.56, "along b": 2.63, "at 29° from c": 2.85}, "birefringence_at_long_wavelengths": 0.067, "birefringence_at_589_nm": 0.287, "abbe_number": null, "onset_of_direct_absorption_at_1_per_μm_eV": 2.4, "onset_above_band_gap_eV": 0.17, "onset_of_direct_absorption_at_10_per_μm_eV": 2.52, "direct_absorption_at_589_nm_per_μm": 0, "efficiency_of_an_ideal_solar_cell_0.5_μm_thick_by_direct_absorption_percent": 13.6}, "ground_state": {"method": "r²SCAN+U", "program": "dft", "energy_above_hull_meV_per_atom": 85, "magnetic_order": "antiferromagnetic"}, "notes_on_the_results": {"notes": ["Every transition is moved up by 0.87 eV, which makes the least direct gap 2.32 eV, as in HSE06. The band gap in HSE06 is 2.23 eV, and without phonons nothing is absorbed between the two.", "The transition across r²SCAN+U's least direct gap is forbidden or nearly so: its Kane energy 2|p|²/m is under 0.01 eV. The first transition at that point whose mean Kane energy is 1 eV or more lies 2.09 eV higher.", "Some polarisation reaches 1 per μm at 2.36 eV, and at 2.53 eV all of them do, a spread of 0.17 eV. The first polarisation lies along b and the last at 40° from a, 90° apart.", "Up to 9 eV, the mean ε₂, smoothed by 0.1 eV, has peaks of 4.7 at 2.8 eV and 8.8 at 4.6 eV.", "The mean index rises by 0.6931 from 656 to 486 nm, for an Abbe number of 2.4, which doesn't count, since the crystal absorbs at or near those wavelengths.", "Sunlight (AM1.5G) offers 10.1 mA/cm² above the band gap of 2.23 eV, of which a film 500 nm thick on a mirror, with no reflection at its front, absorbs 7.7 by direct transitions. With only the radiative loss of a perfect absorber with that gap, a film's efficiency would be 13.6%.", "The remaining notes are on the crystal's structure and ground state.", "Another structure of this formula, one built by analogy with a form of MnMoO₄, in space group P2/c, lies 39 meV per atom below the crystal.", "Another structure of this formula, a measured one (COD 4336422) in space group Cmcm, lies 17 meV per atom below the crystal."]}, "run_times": {"this_property": ["HSE06 single point with band energies (48 atoms, 16 k-points, bands at 3 k-points, spin-polarised): 2.0 min on 32 vCPUs (Intel Xeon).", "r²SCAN+U single point with independent-particle optics (48 atoms, 72 k-points, 428 bands, k·p interpolation between the k-points, spin-polarised): 2.6 min on 16 vCPUs (AMD EPYC).", "r²SCAN+U single point with independent-particle optics (48 atoms, 72 k-points, 1 k-point for the optics, 140 empty bands, spin-polarised): 2.1 min on 16 vCPUs (AMD EPYC).", "Together these used 2.3 vCPU-hours."]}}